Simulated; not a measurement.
{"formula": "NiPt5", "space_group": "Cmmm", "property": "a calculation that gave no result", "of": {"calculation": "the vibrations' shifts with pressure"}, "method": {"name": "the vibrations' shifts with pressure, for the crystal as relaxed in r²SCAN", "program": "dft"}, "notes": ["The remaining notes are on the crystal's structure and ground state.", "r²SCAN can give a metal moments that are too large, or that the real one lacks, and can choose the wrong order."], "caution": "Some of these results are doubtful; see the notes after them.", "structure": {"cell": {"a": 3.875, "b": 11.663, "c": 3.906}, "sites": [["Ni", "2a", 0, 0, 0], ["Pt", "2c", 0.5, 0, 0.5], ["Pt", "4i", 0, 0.3403, 0], ["Pt", "4j", 0, 0.1653, 0.5]], "relaxed_in": "r²SCAN", "starting_structure": "a calculated one from the Alexandria database"}, "ground_state": {"method": "r²SCAN", "program": "dft", "energy_above_hull_meV_per_atom": 0, "magnetic_order": "ferromagnetic", "kind_of_order_is_decided_in_this_method": false}, "notes_on_the_results": {"notes": ["No shifts with pressure are given, since the cell's shape doesn't follow smoothly.", "The remaining notes are on the crystal's structure and ground state.", "A distortion to a lower symmetry strains the crystal by up to 0.3% and shifts atoms by up to 0.02 Å, which is averaged out in the structure that is given.", "Spin–orbit coupling takes the ground state's density of states at the Fermi level from 1.03 to 1.34 per eV per atom. So large a change may come from a sharp peak, and is then unreliable."]}, "run_times": {"this_calculation": ["r²SCAN relaxation in a fixed cell, 9 runs (12 atoms, 486 k-points, spin-polarised): from 34 s (1 step) to 81 s (3 steps) on 16 vCPUs (AMD EPYC), summing to 9.0 min."]}}